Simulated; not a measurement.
{"formula": "MoSCl", "space_group": "F-43m", "property": "band gap", "method": {"name": "HSE06, without phonons or spin–orbit coupling, but for the values that name the coupling", "program": "dft", "known_error": "We have no test on such crystals, and in our tests on other compounds of early transition metals HSE06 was usually wider than the measured gap, mostly an edge of absorption, by 0.4 to 1.0 eV."}, "values": {"band_gap_eV": 1.83, "gap_type": "direct", "valence_top_at": "X", "conduction_bottom_at": "X", "least_direct_gap_eV": 1.83, "band_gap_with_spin_orbit_eV": 1.78}, "structure": {"cell": {"a": 9.759}, "sites": [["Mo", "16e", 0.1005, 0.1005, 0.1005], ["S", "16e", 0.8662, 0.8662, 0.8662], ["Cl", "16e", 0.3684, 0.3684, 0.3684]], "relaxed_in": "r²SCAN", "starting_structure": "a calculated one from the Materials Project"}, "ground_state": {"method": "r²SCAN", "program": "dft", "energy_above_hull_meV_per_atom": 0, "band_gap_eV": 1.1, "magnetic_order": "none"}, "notes_on_the_results": {"notes": ["The gap with spin–orbit coupling is HSE06's, less the 0.05 eV that the coupling takes from the gap in r²SCAN on this structure."]}, "run_times": {"this_property": ["HSE06 single point (12 atoms, 4×4×4 k-mesh): 13 s on 16 vCPUs (AMD EPYC).", "r²SCAN+SOC single point with band energies (12 atoms, 4×4×4 k-mesh, with a search for the band edges over many further k-points): 17 s on 16 vCPUs (AMD EPYC).", "Together these used 8.0 vCPU-minutes.", "Of these, the runs added for a study of the band edges with spin–orbit coupling (methods run: r²SCAN+SOC) used 4.5 vCPU-minutes.", "A calculation may also rest on runs that weren't added for it."]}}